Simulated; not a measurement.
{"formula": "Mo2Ir3B5", "space_group": "Imm2", "property": "electric field gradients and quadrupole couplings", "method": {"name": "r²SCAN", "program": "dft", "known_error": "These runs use's own PAW data, which differ from the ground state's."}, "notes": ["The gradients are for atoms at rest. Vzz is the tensor's principal value of largest size. A coupling is the size of eQVzz/h, for the isotope's tabulated quadrupole moment Q (Stone, IAEA, INDC(NDS)-0833, 2021). A site's number counts its element's sites in the structure's order.", "Spin–orbit coupling is left out, which can move the gradients at and beside Ir. In our tests it moved some heavy elements' by next to nothing, and Bi's in Bi₂Se₃ by over half."], "caution": "Some of these results are doubtful; see the notes after them.", "values": {"sites": {"Mo": {"Vzz_1e21_V_per_m2": 5.06, "asymmetry": 0.88, "isotope": "95Mo", "quadrupole_coupling_size_MHz": 2.69, "highest_NQR_line_MHz": 0.725}, "Ir1": {"Vzz_1e21_V_per_m2": -10.2, "asymmetry": 0.38, "Vzz_axis": "along b", "isotope": "191Ir", "quadrupole_coupling_size_MHz": 202, "highest_NQR_line_MHz": 103}, "Ir2": {"Vzz_1e21_V_per_m2": 11.2, "asymmetry": 0.57, "Vzz_axis": "along a", "isotope": "191Ir", "quadrupole_coupling_size_MHz": 221, "highest_NQR_line_MHz": 117}, "B1": {"Vzz_1e21_V_per_m2": -0.38, "asymmetry": 0.6, "isotope": "11B", "quadrupole_coupling_size_MHz": 0.372, "highest_NQR_line_MHz": 0.197}, "B2": {"Vzz_1e21_V_per_m2": 0.59, "asymmetry": 0.77, "isotope": "11B", "quadrupole_coupling_size_MHz": 0.578, "highest_NQR_line_MHz": 0.316}, "B3": {"Vzz_1e21_V_per_m2": 0.57, "asymmetry": 0.95, "isotope": "11B", "quadrupole_coupling_size_MHz": 0.56, "highest_NQR_line_MHz": 0.32}}}, "structure": {"cell": {"a": 2.884, "b": 15.646, "c": 4.699}, "sites": [["Mo", "4d", 0, 0.3484, 0], ["Ir", "2a", 0, 0, 0.4976], ["Ir", "4d", 0, 0.0941, -0.0009], ["B", "2b", 0, 0.5, 0.3402], ["B", "4d", 0, 0.2202, 0.1979], ["B", "4d", 0, 0.2211, 0.8007]], "relaxed_in": "r²SCAN", "starting_structure": "a calculated one, made by putting other elements into a structure from the Materials Project or the Crystallography Open Database and relaxing it with the learned potential PET-OMat"}, "ground_state": {"method": "r²SCAN", "program": "dft", "energy_above_hull_meV_per_atom": 0, "magnetic_order": "none"}, "notes_on_the_results": {"notes": ["By Löwdin's projections in the DFT code, Ir1's d orbitals hold 7.83 electrons, and dxy + dx²−y² − (dxz + dyz)/2 − dz² is −0.12, with z along the axis of Vzz; Ir2's d orbitals hold 7.75 electrons, and dxy + dx²−y² − (dxz + dyz)/2 − dz² is −0.06, with z along the axis of Vzz. These counts move charge from anions to cations, so they compare only between sites with like neighbours, and to about 0.03 electron. A positive imbalance makes Vzz more positive, but uneven p orbitals, which aren't counted, often outweigh it.", "The gradient at Ir1 and Ir2 is less sure than the known error says.", "At Mo, B1, B2 and B3, a coarser mesh of k-points may change the gradient by up to a quarter, or by 0.04 × 10²¹ V/m² where it is small.", "Where the asymmetry is near 1, Vzz's sign and axis say little."]}, "run_times": {"this_property": ["r²SCAN single point with electric field gradients (10 atoms, 3,840 k-points): 2.2 min on 4 vCPUs (Intel Xeon).", "r²SCAN single point with electric field gradients on a coarser k-mesh as a check (10 atoms, 1,875 k-points): 35 s on 4 vCPUs (Intel Xeon).", "r²SCAN single point (10 atoms, 972 k-points): 41 s on 4 vCPUs (AMD EPYC).", "Together these used 14 vCPU-minutes."]}}